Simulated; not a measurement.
{"formula": "Cu3Mo2O9", "space_group": "Pnma", "property": "band gap", "method": {"name": "HSE06, without phonons or spin–orbit coupling", "program": "dft", "known_error": "In our tests on nine magnetic oxides of copper, HSE06's gap was always wider than the measured one, by 1.4 eV on average."}, "notes": ["Excitations within a partly filled d shell can absorb light far below this gap.", "Coordinates of k are in the reciprocal axes of the conventional cell.", "The remaining notes are on the crystal's structure and ground state.", "A real form can lie above another if it is made at high pressure or temperature. DFT can also misrank two forms, as r²SCAN puts rutile above anatase, and hcp Co above bcc.", "r²SCAN can choose the wrong magnetic order, or give one to a crystal that really has none."], "caution": "The crystal's structure or ground state is in some doubt; see the notes after the results.", "values": {"band_gap_eV": 3.45, "gap_type": "indirect, but nearly direct", "valence_top_at": "zone-boundary point k = (0.5, 0, 0)", "conduction_bottom_at": "Γ", "least_direct_gap_eV": 3.47, "least_direct_gap_at": "zone-boundary point k = (0.5, 0, 0)", "sizes_of_the_largest_moments_within_atomic_spheres_μB": {"Cu": 0.77, "O": 0.16}}, "measured": ["Measured: ordered moment 0.74 μB (for Cu, the largest of the copper sites' moments, at 1.6 K, by neutron diffraction, on a powder)."], "structure": {"cell": {"a": 7.776, "b": 6.836, "c": 14.595}, "sites": [["Cu", "4a", 0, 0, 0], ["Cu", "4c", 0.156, 0.25, 0.1344], ["Cu", "4c", 0.3022, 0.25, 0.9327], ["Mo", "4c", 0.1379, 0.25, 0.3813], ["Mo", "4c", 0.2493, 0.25, 0.6583], ["O", "4c", 0.0435, 0.25, 0.607], ["O", "4c", 0.0932, 0.25, 0.0066], ["O", "4c", 0.176, 0.25, 0.2625], ["O", "4c", 0.2232, 0.25, 0.7749], ["O", "4c", 0.4185, 0.25, 0.0975], ["O", "8d", 0.1279, 0.5373, 0.1231], ["O", "8d", 0.2313, 0.0358, 0.431]], "relaxed_in": "r²SCAN", "starting_structure": "a calculated one from the Materials Project"}, "ground_state": {"method": "r²SCAN", "program": "dft", "energy_above_hull_meV_per_atom": 10, "band_gap_eV": 1.21, "magnetic_order": "antiferromagnetic"}, "notes_on_the_results": {"notes": ["The remaining notes are on the crystal's structure and ground state.", "The crystal's relaxation began in space group Pna2_1 with 56 atoms in the primitive cell, and ended within 0.03 Å of the higher symmetry of space group Pnma.", "Another structure of this formula, one from the Materials Project in space group P-1, lies 7 meV per atom below the crystal.", "In its magnetic order, a distortion shifts atoms by up to 0.01 Å, which is averaged out in the structure that is given."]}, "run_times": {"this_property": ["HSE06 single point with band energies (56 atoms, 8 k-points, bands at 5 k-points, spin-polarised): 6.2 min on 32 vCPUs (AMD EPYC)."]}}